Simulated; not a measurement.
{"formula": "Sc2NiPtSb2", "space_group": "Pm", "property": "refractive index and optical absorption", "method": {"name": "r²SCAN by independent particles, moved to HSE06's gap, without excitons, local fields, phonons or spin–orbit coupling", "program": "dft", "known_error": "In our tests on 54 crystals with direct gaps over 1.2 eV, it missed the refractive index measured below the gap by 3% on average, while Abbe numbers were about a quarter too high, and absorption near the edge was often only half the measured."}, "notes": ["If p, d or f levels of Pt and Sb form a band edge, spin–orbit coupling mixes them, which can brighten a weak or forbidden transition, though not one that parity forbids.", "The onsets share the error of HSE06's gap. In our tests on eight compounds of Cr, Fe, Co or Ni without moments, HSE06's gap was always wider than the measured one, by 0.5 to 2.3 eV, about as much as it lay above plain r²SCAN's.", "The remaining notes are on the crystal's structure and ground state.", "The ground state's band edges weren't searched for again with spin–orbit coupling, so its gap with that may be too wide. The ground state's two gaps alone don't show whether spin–orbit coupling has inverted the bands.", "With spin–orbit coupling a gap in r²SCAN is usually too narrow, unless the bands are inverted, so it needn't be nearer the real one than the gap without."], "caution": "Some of these results are doubtful; see the notes after them.", "structure": {"cell": {"a": 7.633, "b": 4.397, "c": 14.588, "beta": 99.86}, "sites": [["Sc", "1a", 0, 0, 0], ["Sc", "1a", 0.2443, 0, 0.7513], ["Sc", "1a", 0.4929, 0, 0.5023], ["Sc", "1a", 0.7465, 0, 0.2438], ["Sc", "1b", 0.0025, 0.5, 0.5029], ["Sc", "1b", 0.2449, 0.5, 0.2439], ["Sc", "1b", 0.4996, 0.5, 0.0026], ["Sc", "1b", 0.7553, 0.5, 0.7542], ["Ni", "1a", 0.1847, 0, 0.5648], ["Ni", "1a", 0.6867, 0, 0.0607], ["Ni", "1a", 0.9383, 0, 0.8153], ["Ni", "1b", 0.185, 0.5, 0.0603], ["Pt", "1a", 0.4335, 0, 0.3103], ["Pt", "1b", 0.4366, 0.5, 0.8144], ["Pt", "1b", 0.6861, 0.5, 0.565], ["Pt", "1b", 0.9352, 0.5, 0.3108], ["Sb", "1a", 0.1237, 0, 0.3805], ["Sb", "1a", 0.3706, 0, 0.1178], ["Sb", "1a", 0.6349, 0, 0.8791], ["Sb", "1a", 0.8836, 0, 0.6309], ["Sb", "1b", 0.1168, 0.5, 0.878], ["Sb", "1b", 0.3633, 0.5, 0.6241], ["Sb", "1b", 0.6228, 0.5, 0.375], ["Sb", "1b", 0.8721, 0.5, 0.1182]], "relaxed_in": "r²SCAN", "starting_structure": "a calculated one from the Open Quantum Materials Database"}, "values": {"refractive_index_at_long_wavelengths": 4.01, "electronic_permittivity": 16.1, "refractive_index_at_589_nm": 4.8, "refractive_index_at_589_nm_by_polarisation": {"along b": 4.76, "along c": 4.76, "perpendicular to the bc plane": 4.87}, "birefringence_at_long_wavelengths": 0.031, "birefringence_at_589_nm": 0.116, "abbe_number": null, "onset_of_direct_absorption_at_1_per_μm_eV": 1.34, "onset_above_band_gap_eV": 1.02, "onset_of_direct_absorption_at_10_per_μm_eV": 1.55, "direct_absorption_at_589_nm_per_μm": 31, "efficiency_of_an_ideal_solar_cell_0.5_μm_thick_by_direct_absorption_percent": 3.2}, "ground_state": {"method": "r²SCAN", "program": "dft", "energy_above_hull_meV_per_atom": 14, "magnetic_order": "none"}, "notes_on_the_results": {"notes": ["Every transition is moved up by 0.12 eV, which makes the least direct gap 0.54 eV, as in HSE06. The band gap in HSE06 is 0.33 eV, and without phonons nothing is absorbed between the two.", "The transition across r²SCAN's least direct gap, at Γ, is forbidden or nearly so: its Kane energy 2|p|²/m is under 0.01 eV. The first transition at that point whose mean Kane energy is 1 eV or more lies 1.16 eV higher.", "Direct absorption that is under 1 per μm, but can still matter in a thick piece, begins at the least direct gap of 0.54 eV.", "The polarisations' onsets lie close together: their spread, from where one reaches 1 per μm to where all do, is 0.04 eV.", "Up to 8 eV, the mean ε₂, smoothed by 0.1 eV, has peaks of 20 at 2.7 eV and 15 at 4.5 eV.", "Light of 589 nm lies above the direct gap, so the index there is the real part of a complex one, which we haven't tested and which can change fast with the wavelength. The mean index doesn't rise from 656 nm to 486, where it is 4.81 and 4.44, so it has no Abbe number.", "Sunlight (AM1.5G) offers 68.5 mA/cm² above the band gap of 0.33 eV, of which a film 500 nm thick on a mirror, with no reflection at its front, absorbs 39.7 by direct transitions. With only the radiative loss of a perfect absorber with that gap, a film's efficiency would be 3.2%.", "Spin–orbit coupling, which is left out, narrows the least direct gap by 0.12 eV, and may move the onsets by as much. A solar cell's efficiency could be far from this one.", "Spin–orbit coupling may invert these bands, which would make this spectrum's edge false.", "The remaining notes are on the crystal's structure and ground state.", "Without spin–orbit coupling, a narrow gap in r²SCAN of a compound of Sb, Te, Hg or Tl can be too wide as well as too narrow."]}, "run_times": {"this_property": ["HSE06 single point with band energies, 2 runs (24 atoms, 32 k-points): 55 s (bands at 3 k-points) and 73 s (bands at 5 k-points) on 32 vCPUs (AMD EPYC).", "r²SCAN single point with independent-particle optics (24 atoms, 64 k-points, 349 bands, k·p interpolation between the k-points): 2.3 min on 16 vCPUs (AMD EPYC).", "r²SCAN single point with independent-particle optics (24 atoms, 64 k-points, 1 k-point for the optics, 109 empty bands): 89 s on 16 vCPUs (AMD EPYC).", "Together these used 2.2 vCPU-hours."]}}